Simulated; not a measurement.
{"series": "surface segregation, as the crystal changes (dopant: Sb; face: (001)-2×1; cover: none; strain: strained by −3.0% in its plane)", "what_changes": "the crystal", "about": "These values are gathered from the members' own records, and the series may have further members that aren't given here. A pair of members is compared in the methods that have both. The methods disagree on it if two put it in opposite orders, each by more than any stated margin, and it's otherwise too close to tell if one is within that margin. Signs are counted likewise. A percentage is null where the mean size is within the margin. Agreement between methods doesn't show that they're right.", "quantities": [{"quantity": "the segregation energy from a deep layer to the lowest site in the outermost layer of the atoms that it replaces, with any cover left in place, in eV", "methods_and_checks": ["Plane-wave PAW DFT on slabs in the DFT code, with no zero-point terms. The structures were relaxed with r²SCAN+rVV10, and any other method is a single point on those. This sort of step missed our check against measurements. Against 6 measured segregation enthalpies on Si(001) and Ge(001), r²SCAN+rVV10 was off by 0.29 eV on average (53% of their mean size), and too low in 4. On the same structures the error was 0.30 eV (53%) in HSE06-D3(BJ), 0.26 eV (47%) in rev-vdW-DF2, 0.28 eV (51%) in RPBE. Of 9 differences over 0.3 eV between those cases, r²SCAN+rVV10 had the right sign in 8, and was off by 0.39 eV (72%) on average. The references are all one laboratory's, from growth that may not have reached equilibrium, and no compound was checked. RPBE has no dispersion term, so can put a state that dispersion binds, as it does a large adsorbed molecule, far too high. The methods' agreement is therefore also counted without it. "], "members": [{"member": "Ge, in a cell of four dimers", "note": "Its own record lists a doubt. On a finer k-mesh, r²SCAN+rVV10 gives -1.68 eV. Its deep reference's carrier is trapped far from the dopant, so the value depends on that depth. The program warned of one of its states in rev-vdW-DF2.", "r²SCAN+rVV10": -1.78, "HSE06-D3(BJ)": -1.51, "rev-vdW-DF2": -1.83, "RPBE": -1.87}, {"member": "Si", "note": "Its own record lists a doubt. On a finer k-mesh, r²SCAN+rVV10 gives -1.83 eV. The program warned of one of its states in HSE06-D3(BJ).", "r²SCAN+rVV10": -1.88, "HSE06-D3(BJ)": -1.77, "rev-vdW-DF2": -1.72, "RPBE": -1.77}], "agreement": {"margin": 0.03, "all methods but RPBE": {"on_each_member's_sign": {"agree": 2, "disagree": 0}, "on_each_pair's_order": {"agree": 0, "disagree": 1}}, "all methods": {"on_each_member's_sign": {"agree": 2, "disagree": 0}, "on_each_pair's_order": {"agree": 0, "disagree": 1}}, "HSE06-D3(BJ) against r²SCAN+rVV10": {"on_each_member's_sign": {"agree": 2, "disagree": 0}, "on_each_pair's_order": {"agree": 1, "disagree": 0}, "mean_difference": 0.19, "mean_absolute_difference_as_percent_of_the_mean_size": 10.4, "mean_absolute_difference_in_changes_between_members_as_percent_of_their_mean_size": 160.0}, "rev-vdW-DF2 against r²SCAN+rVV10": {"on_each_member's_sign": {"agree": 2, "disagree": 0}, "on_each_pair's_order": {"agree": 0, "disagree": 1}, "mean_difference": 0.055, "mean_absolute_difference_as_percent_of_the_mean_size": 5.7, "mean_absolute_difference_in_changes_between_members_as_percent_of_their_mean_size": 210.0}, "RPBE against r²SCAN+rVV10": {"on_each_member's_sign": {"agree": 2, "disagree": 0}, "on_each_pair's_order": {"agree": 0, "disagree": 1}, "mean_difference": 0.01, "mean_absolute_difference_as_percent_of_the_mean_size": 5.5, "mean_absolute_difference_in_changes_between_members_as_percent_of_their_mean_size": 200.0}}}, {"quantity": "the segregation energy from a deep layer to the lowest site in the second outermost layer of the atoms that it replaces, with any cover left in place, in eV", "methods_and_checks": ["Plane-wave PAW DFT on slabs in the DFT code, with no zero-point terms. The structures were relaxed with r²SCAN+rVV10, and any other method is a single point on those. This sort of step missed our check against measurements. Against 6 measured segregation enthalpies on Si(001) and Ge(001), r²SCAN+rVV10 was off by 0.29 eV on average (53% of their mean size), and too low in 4. On the same structures the error was 0.30 eV (53%) in HSE06-D3(BJ), 0.26 eV (47%) in rev-vdW-DF2, 0.28 eV (51%) in RPBE. Of 9 differences over 0.3 eV between those cases, r²SCAN+rVV10 had the right sign in 8, and was off by 0.39 eV (72%) on average. The references are all one laboratory's, from growth that may not have reached equilibrium, and no compound was checked. RPBE has no dispersion term, so can put a state that dispersion binds, as it does a large adsorbed molecule, far too high. The methods' agreement is therefore also counted without it. "], "members": [{"member": "Ge, in a cell of four dimers", "note": "Its own record lists a doubt. On a finer k-mesh, r²SCAN+rVV10 gives -0.75 eV. Its deep reference's carrier is trapped far from the dopant, so the value depends on that depth. The program warned of one of its states in rev-vdW-DF2.", "r²SCAN+rVV10": -0.86, "HSE06-D3(BJ)": -0.67, "rev-vdW-DF2": -1.08, "RPBE": -1.12}, {"member": "Si", "note": "Its own record lists a doubt. On a finer k-mesh, r²SCAN+rVV10 gives -0.55 eV. The program warned of one of its states in HSE06-D3(BJ).", "r²SCAN+rVV10": -0.61, "HSE06-D3(BJ)": -0.61, "rev-vdW-DF2": -0.54, "RPBE": -0.56}], "agreement": {"margin": 0.03, "all methods but RPBE": {"on_each_member's_sign": {"agree": 2, "disagree": 0}, "on_each_pair's_order": {"agree": 1, "disagree": 0}}, "all methods": {"on_each_member's_sign": {"agree": 2, "disagree": 0}, "on_each_pair's_order": {"agree": 1, "disagree": 0}}, "HSE06-D3(BJ) against r²SCAN+rVV10": {"on_each_member's_sign": {"agree": 2, "disagree": 0}, "on_each_pair's_order": {"agree": 1, "disagree": 0}, "mean_difference": 0.095, "mean_absolute_difference_as_percent_of_the_mean_size": 12.9, "mean_absolute_difference_in_changes_between_members_as_percent_of_their_mean_size": 76.0}, "rev-vdW-DF2 against r²SCAN+rVV10": {"on_each_member's_sign": {"agree": 2, "disagree": 0}, "on_each_pair's_order": {"agree": 1, "disagree": 0}, "mean_difference": -0.075, "mean_absolute_difference_as_percent_of_the_mean_size": 19.7, "mean_absolute_difference_in_changes_between_members_as_percent_of_their_mean_size": 116.0}, "RPBE against r²SCAN+rVV10": {"on_each_member's_sign": {"agree": 2, "disagree": 0}, "on_each_pair's_order": {"agree": 1, "disagree": 0}, "mean_difference": -0.105, "mean_absolute_difference_as_percent_of_the_mean_size": 21.1, "mean_absolute_difference_in_changes_between_members_as_percent_of_their_mean_size": 124.0}}}]}